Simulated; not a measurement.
{"material": "amorphous DyLaO₃ on GaN", "family": "amorphous insulators on GaN and silicon carbide", "design": {"channel": "GaN", "host": "La", "guest": "Dy", "share": 0.5, "nitrogen": 0}, "what": "one periodic stack of partly crystallised DyLaO₃ and GaN(0001), with two interfaces", "formula": "Dy20Ga120La20H18N120O69", "method": "Quenched from the melt with the learned potential PET-MAD, and partly relaxed in r²SCAN (our DFT code) with the channel's inner planes held. The barriers use this stack's line-up, HSE06 edges for the channel, and dielectric-dependent PBE0 edges for the vibrating glass. The channel is two mirrored halves, whose backs are capped with hydrogen and face each other across a gap.", "check_against_measurements": {"summary": "Barriers for holes were compared with 18 photoemission values from three groups, mostly of simple oxides on GaN. A change of insulator within one group's values was 0.63 eV off, against 1.03 eV for predicting no change, but among the metal oxides alone it was hardly better than predicting no change. Barriers for electrons failed the same check (1.6 eV off, no better than no change), and oxynitrides, the interface's own dipole and the other properties are unchecked.", "properties": {"barrier for holes": {"bar": "missed, with an error in a change of 0.63 eV, where 0.5 was allowed and predicting no change gives 1.03", "least_change_taken_as_resolved": "0.65 eV"}}, "failed": {"barrier for electrons": "an error in a change of 1.63 eV, against a bar of 0.50 and 1.60 for predicting no change"}}, "known_limit": "Against 12 measured cases on GaN and SiC, ten of this method's conduction edges were within about 0.8 eV, as often high as low. MgO's was about 3 eV too low, and that of an oxide of Al and Ti 1.5 eV too high. So a change in the barrier for electrons between insulators was no better than predicting none. Where our DFT code holds a lanthanide's 4f shell in the core, it uses pslibrary's PAW files with an added f projector. That projector was set by agreement with VASP, so a repeat in VASP isn't wholly independent.", "caveats": ["The learned potential treated Dy as Y. DFT has Dy with its 4f shell in the core, so the edges leave out any 4f levels.", "By our own rule, a cell is partly crystallised if its cations' strongest Bragg peak is over half a perfect crystal's. Glassy ones have 0.15 to 0.4 of it, and some lie between.", "The hybrid's gaps of these glasses can miss those of real films by about 2 eV either way. Silica's is 9.9 eV against a measured 8.9 (Afanas'ev and Stesmans, 2000), and MgO's barriers on GaN are 2.3 eV for holes and 0.1 for electrons, against a measured 1.2 and 2.8 (Supardan and colleagues, 2019)."], "against_photoemission": "This very pair wasn't compared. In the check's La₂O₃ on GaN, the barrier for holes is 0.97 eV below one group's measured value. This design may miss by another amount.", "quench_ps": 13.8, "partly_crystallised": true, "strongest_bragg_peak_of_the_cations": 0.503, "barriers_ev": {"electrons": 1.704, "holes": 0.426}, "r2scan_gap_at_one_k_point_ev": 1.737, "largest_force_left_ev_angstrom": 0.152, "structure_from_learned_potential": {"lattice_angstrom": [[9.567, 5.524, 0.0], [-9.567, 5.524, 0.0], [0.0, 0.0, 48.521]], "sites_fractional": [["Ga", 0.0046, 0.5015, 0.5801], ["Ga", 0.1745, 0.8343, 0.5816], ["Ga", 0.0034, 0.0017, 0.5711], ["Ga", 0.1704, 0.3368, 0.579], ["Ga", 0.3477, 0.6674, 0.5834], ["Ga", 0.334, 0.1645, 0.5805], ["Ga", 0.5009, 0.4965, 0.5759], ["Ga", 0.6748, 0.8466, 0.5758], ["Ga", 0.5022, 0.0025, 0.5829], ["Ga", 0.669, 0.3344, 0.5713], ["Ga", 0.8324, 0.6697, 0.5792], ["Ga", 0.8441, 0.1753, 0.5789], ["N", 0.1757, 0.668, 0.5679], ["N", 0.3371, 0.0005, 0.5668], ["N", 0.1716, 0.1693, 0.5651], ["N", 0.3363, 0.5014, 0.565], ["N", 0.5021, 0.8392, 0.5662], ["N", 0.4988, 0.3273, 0.5638], ["N", 0.6686, 0.6716, 0.5648], ["N", 0.8423, 0.0106, 0.5629], ["N", 0.6697, 0.1661, 0.5662], ["N", 0.8367, 0.5042, 0.5655], ["N", 0.0048, 0.8332, 0.566], ["N", 0.0062, 0.3397, 0.5647], ["Ga", 0.1692, 0.667, 0.5266], ["Ga", 0.3341, 0.9998, 0.5261], ["Ga", 0.1694, 0.1693, 0.5243], ["Ga", 0.333, 0.5014, 0.5251], ["Ga", 0.4981, 0.8334, 0.5258], ["Ga", 0.4981, 0.332, 0.5236], ["Ga", 0.667, 0.6674, 0.5246], ["Ga", 0.8333, 0.0014, 0.5231], ["Ga", 0.6661, 0.1636, 0.5248], ["Ga", 0.8359, 0.5021, 0.5243], ["Ga", 0.0014, 0.8316, 0.5246], ["Ga", 0.0011, 0.3345, 0.525], ["N", 0.0, 0.5, 0.5115], ["N", 0.1667, 0.8333, 0.5115], ["N", 0.0, 0.0, 0.5115], ["N", 0.1667, 0.3333, 0.5115], ["N", 0.3333, 0.6667, 0.5115], ["N", 0.3333, 0.1667, 0.5115], ["N", 0.5, 0.5, 0.5115], ["N", 0.6667, 0.8333, 0.5115], ["N", 0.5, 0.0, 0.5115], ["N", 0.6667, 0.3333, 0.5115], ["N", 0.8333, 0.6667, 0.5115], ["N", 0.8333, 0.1667, 0.5115], ["Ga", 0.0, 0.5, 0.4712], ["Ga", 0.1667, 0.8333, 0.4712], ["Ga", 0.0, 0.0, 0.4712], ["Ga", 0.1667, 0.3333, 0.4712], ["Ga", 0.3333, 0.6667, 0.4712], ["Ga", 0.3333, 0.1667, 0.4712], ["Ga", 0.5, 0.5, 0.4712], ["Ga", 0.6667, 0.8333, 0.4712], ["Ga", 0.5, 0.0, 0.4712], ["Ga", 0.6667, 0.3333, 0.4712], ["Ga", 0.8333, 0.6667, 0.4712], ["Ga", 0.8333, 0.1667, 0.4712], ["N", 0.1667, 0.6667, 0.458], ["N", 0.3333, 1.0, 0.458], ["N", 0.1667, 0.1667, 0.458], ["N", 0.3333, 0.5, 0.458], ["N", 0.5, 0.8333, 0.458], ["N", 0.5, 0.3333, 0.458], ["N", 0.6667, 0.6667, 0.458], ["N", 0.8333, 1.0, 0.458], ["N", 0.6667, 0.1667, 0.458], ["N", 0.8333, 0.5, 0.458], ["N", 0.0, 0.8333, 0.458], ["N", 1.0, 0.3333, 0.458], ["Ga", 0.1667, 0.6667, 0.4177], ["Ga", 0.3333, 1.0, 0.4177], ["Ga", 0.1667, 0.1667, 0.4177], ["Ga", 0.3333, 0.5, 0.4177], ["Ga", 0.5, 0.8333, 0.4177], ["Ga", 0.5, 0.3333, 0.4177], ["Ga", 0.6667, 0.6667, 0.4177], ["Ga", 0.8333, 1.0, 0.4177], ["Ga", 0.6667, 0.1667, 0.4177], ["Ga", 0.8333, 0.5, 0.4177], ["Ga", 0.0, 0.8333, 0.4177], ["Ga", 1.0, 0.3333, 0.4177], ["N", 0.0, 0.5, 0.4045], ["N", 0.1667, 0.8333, 0.4045], ["N", 0.0, 0.0, 0.4045], ["N", 0.1667, 0.3333, 0.4045], ["N", 0.3333, 0.6667, 0.4045], ["N", 0.3333, 0.1667, 0.4045], ["N", 0.5, 0.5, 0.4045], ["N", 0.6667, 0.8333, 0.4045], ["N", 0.5, 0.0, 0.4045], ["N", 0.6667, 0.3333, 0.4045], ["N", 0.8333, 0.6667, 0.4045], ["N", 0.8333, 0.1667, 0.4045], ["Ga", 0.0, 0.5, 0.3641], ["Ga", 0.1667, 0.8333, 0.3641], ["Ga", 0.0, 0.0, 0.3641], ["Ga", 0.1667, 0.3333, 0.3641], ["Ga", 0.3333, 0.6667, 0.3641], ["Ga", 0.3333, 0.1667, 0.3641], ["Ga", 0.5, 0.5, 0.3641], ["Ga", 0.6667, 0.8333, 0.3641], ["Ga", 0.5, 0.0, 0.3641], ["Ga", 0.6667, 0.3333, 0.3641], ["Ga", 0.8333, 0.6667, 0.3641], ["Ga", 0.8333, 0.1667, 0.3641], ["N", 0.1667, 0.6667, 0.351], ["N", 0.3333, 1.0, 0.351], ["N", 0.1667, 0.1667, 0.351], ["N", 0.3333, 0.5, 0.351], ["N", 0.5, 0.8333, 0.351], ["N", 0.5, 0.3333, 0.351], ["N", 0.6667, 0.6667, 0.351], ["N", 0.8333, 1.0, 0.351], ["N", 0.6667, 0.1667, 0.351], ["N", 0.8333, 0.5, 0.351], ["N", 0.0, 0.8333, 0.351], ["N", 1.0, 0.3333, 0.351], ["H", 0.3333, 1.0, 0.3299], ["H", 0.1667, 0.1667, 0.3299], ["H", 0.3333, 0.5, 0.3299], ["H", 0.5, 0.8333, 0.3299], ["H", 0.6667, 0.6667, 0.3299], ["H", 0.6667, 0.1667, 0.3299], ["H", 0.8333, 0.5, 0.3299], ["H", 0.0, 0.8333, 0.3299], ["H", 1.0, 0.3333, 0.3299], ["Ga", 0.9974, 0.4978, 0.9976], ["Ga", 0.1654, 0.8294, 0.9993], ["Ga", 0.9993, 0.9977, 0.0069], ["Ga", 0.1651, 0.3345, 0.0063], ["Ga", 0.3354, 0.6753, 0.9981], ["Ga", 0.3421, 0.165, 0.9969], ["Ga", 0.4851, 0.4894, 0.9979], ["Ga", 0.6684, 0.8276, 0.9993], ["Ga", 0.5018, 0.0, 0.0075], ["Ga", 0.6665, 0.3425, 0.9995], ["Ga", 0.8375, 0.6646, 0.0015], ["Ga", 0.8266, 0.1588, 0.9976], ["N", 0.1646, 0.6632, 0.0127], ["N", 0.3323, 0.9974, 0.0135], ["N", 0.1709, 0.1669, 0.0112], ["N", 0.3293, 0.5042, 0.0132], ["N", 0.5061, 0.8347, 0.014], ["N", 0.4952, 0.3315, 0.0132], ["N", 0.6607, 0.6563, 0.0123], ["N", 0.8326, 0.9982, 0.0135], ["N", 0.6673, 0.1713, 0.0128], ["N", 0.8366, 0.4987, 0.0144], ["N", 0.0036, 0.8349, 0.0146], ["N", 0.9936, 0.3264, 0.0121], ["Ga", 0.1661, 0.6655, 0.0527], ["Ga", 0.3314, 0.9996, 0.0541], ["Ga", 0.1692, 0.167, 0.0544], ["Ga", 0.3355, 0.5029, 0.0539], ["Ga", 0.5005, 0.8316, 0.0544], ["Ga", 0.5, 0.3338, 0.0531], ["Ga", 0.6656, 0.6644, 0.0528], ["Ga", 0.8312, 0.9998, 0.0541], ["Ga", 0.6685, 0.1697, 0.0539], ["Ga", 0.8341, 0.4996, 0.0538], ["Ga", 0.0004, 0.8314, 0.0547], ["Ga", 0.9972, 0.3332, 0.0535], ["N", 0.0, 0.5, 0.0667], ["N", 0.1667, 0.8333, 0.0667], ["N", 0.0, 0.0, 0.0667], ["N", 0.1667, 0.3333, 0.0667], ["N", 0.3333, 0.6667, 0.0667], ["N", 0.3333, 0.1667, 0.0667], ["N", 0.5, 0.5, 0.0667], ["N", 0.6667, 0.8333, 0.0667], ["N", 0.5, 0.0, 0.0667], ["N", 0.6667, 0.3333, 0.0667], ["N", 0.8333, 0.6667, 0.0667], ["N", 0.8333, 0.1667, 0.0667], ["Ga", 0.0, 0.5, 0.1071], ["Ga", 0.1667, 0.8333, 0.1071], ["Ga", 0.0, 0.0, 0.1071], ["Ga", 0.1667, 0.3333, 0.1071], ["Ga", 0.3333, 0.6667, 0.1071], ["Ga", 0.3333, 0.1667, 0.1071], ["Ga", 0.5, 0.5, 0.1071], ["Ga", 0.6667, 0.8333, 0.1071], ["Ga", 0.5, 0.0, 0.1071], ["Ga", 0.6667, 0.3333, 0.1071], ["Ga", 0.8333, 0.6667, 0.1071], ["Ga", 0.8333, 0.1667, 0.1071], ["N", 0.1667, 0.6667, 0.1202], ["N", 0.3333, 1.0, 0.1202], ["N", 0.1667, 0.1667, 0.1202], ["N", 0.3333, 0.5, 0.1202], ["N", 0.5, 0.8333, 0.1202], ["N", 0.5, 0.3333, 0.1202], ["N", 0.6667, 0.6667, 0.1202], ["N", 0.8333, 1.0, 0.1202], ["N", 0.6667, 0.1667, 0.1202], ["N", 0.8333, 0.5, 0.1202], ["N", 0.0, 0.8333, 0.1202], ["N", 1.0, 0.3333, 0.1202], ["Ga", 0.1667, 0.6667, 0.1606], ["Ga", 0.3333, 1.0, 0.1606], ["Ga", 0.1667, 0.1667, 0.1606], ["Ga", 0.3333, 0.5, 0.1606], ["Ga", 0.5, 0.8333, 0.1606], ["Ga", 0.5, 0.3333, 0.1606], ["Ga", 0.6667, 0.6667, 0.1606], ["Ga", 0.8333, 1.0, 0.1606], ["Ga", 0.6667, 0.1667, 0.1606], ["Ga", 0.8333, 0.5, 0.1606], ["Ga", 0.0, 0.8333, 0.1606], ["Ga", 1.0, 0.3333, 0.1606], ["N", 0.0, 0.5, 0.1738], ["N", 0.1667, 0.8333, 0.1738], ["N", 0.0, 0.0, 0.1738], ["N", 0.1667, 0.3333, 0.1738], ["N", 0.3333, 0.6667, 0.1738], ["N", 0.3333, 0.1667, 0.1738], ["N", 0.5, 0.5, 0.1738], ["N", 0.6667, 0.8333, 0.1738], ["N", 0.5, 0.0, 0.1738], ["N", 0.6667, 0.3333, 0.1738], ["N", 0.8333, 0.6667, 0.1738], ["N", 0.8333, 0.1667, 0.1738], ["Ga", 0.0, 0.5, 0.2141], ["Ga", 0.1667, 0.8333, 0.2141], ["Ga", 0.0, 0.0, 0.2141], ["Ga", 0.1667, 0.3333, 0.2141], ["Ga", 0.3333, 0.6667, 0.2141], ["Ga", 0.3333, 0.1667, 0.2141], ["Ga", 0.5, 0.5, 0.2141], ["Ga", 0.6667, 0.8333, 0.2141], ["Ga", 0.5, 0.0, 0.2141], ["Ga", 0.6667, 0.3333, 0.2141], ["Ga", 0.8333, 0.6667, 0.2141], ["Ga", 0.8333, 0.1667, 0.2141], ["N", 0.1667, 0.6667, 0.2273], ["N", 0.3333, 1.0, 0.2273], ["N", 0.1667, 0.1667, 0.2273], ["N", 0.3333, 0.5, 0.2273], ["N", 0.5, 0.8333, 0.2273], ["N", 0.5, 0.3333, 0.2273], ["N", 0.6667, 0.6667, 0.2273], ["N", 0.8333, 1.0, 0.2273], ["N", 0.6667, 0.1667, 0.2273], ["N", 0.8333, 0.5, 0.2273], ["N", 0.0, 0.8333, 0.2273], ["N", 1.0, 0.3333, 0.2273], ["H", 0.3333, 1.0, 0.2483], ["H", 0.1667, 0.1667, 0.2483], ["H", 0.3333, 0.5, 0.2483], ["H", 0.5, 0.8333, 0.2483], ["H", 0.6667, 0.6667, 0.2483], ["H", 0.6667, 0.1667, 0.2483], ["H", 0.8333, 0.5, 0.2483], ["H", 0.0, 0.8333, 0.2483], ["H", 1.0, 0.3333, 0.2483], ["O", 0.9723, 0.967, 0.7981], ["O", 0.7866, 0.125, 0.9612], ["Dy", 0.534, 0.7304, 0.8185], ["Dy", 0.3569, 0.35, 0.6417], ["O", 0.9618, 0.6589, 0.7848], ["Dy", 0.2221, 0.784, 0.8629], ["O", 0.9782, 0.3859, 0.8179], ["La", 0.7444, 0.2389, 0.7996], ["O", 0.2081, 0.0475, 0.9145], ["O", 0.6678, 0.3751, 0.7779], ["O", 0.2147, 0.9246, 0.8078], ["La", 0.8493, 0.2002, 0.7179], ["O", 0.0612, 0.1946, 0.7322], ["O", 0.9883, 0.4967, 0.6179], ["O", 0.6798, 0.2818, 0.7137], ["O", 0.748, 0.2166, 0.8565], ["O", 0.1752, 0.3335, 0.6164], ["O", 0.5111, 0.0181, 0.6216], ["O", 0.6897, 0.8184, 0.9628], ["Dy", 0.2139, 0.0706, 0.8405], ["O", 0.3703, 0.7256, 0.9624], ["O", 0.6779, 0.3815, 0.963], ["O", 0.1277, 0.933, 0.6739], ["O", 0.5115, 0.767, 0.7722], ["O", 0.3519, 0.2496, 0.8708], ["Dy", 0.0278, 0.348, 0.6443], ["O", 0.3736, 0.9954, 0.8577], ["Dy", 0.7668, 0.5873, 0.7605], ["Dy", 0.1244, 0.6013, 0.7988], ["La", 0.6694, 0.606, 0.9426], ["O", 0.4549, 0.6861, 0.7127], ["O", 0.8588, 0.1667, 0.7711], ["O", 0.2499, 0.2637, 0.8192], ["Dy", 0.6383, 0.6088, 0.8764], ["O", 0.5452, 0.5454, 0.6676], ["O", 0.2119, 0.7696, 0.747], ["O", 0.4003, 0.6639, 0.6198], ["Dy", 0.3271, 0.0096, 0.6476], ["La", 0.4898, 0.23, 0.7433], ["O", 0.4604, 0.5403, 0.8455], ["O", 0.514, 0.0604, 0.7689], ["La", 0.6982, 0.7553, 0.7011], ["La", 0.7697, 0.923, 0.7702], ["O", 0.6294, 0.828, 0.6647], ["Dy", 0.6421, 0.4296, 0.6869], ["Dy", 0.6623, 0.934, 0.9298], ["O", 0.826, 0.6762, 0.6169], ["O", 0.8429, 0.7222, 0.9061], ["Dy", 0.3558, 0.289, 0.9238], ["La", 0.1087, 0.249, 0.7795], ["Dy", 0.9979, 0.9519, 0.8963], ["La", 0.2302, 0.3632, 0.8602], ["La", 0.1099, 0.9037, 0.7653], ["La", 0.0115, 0.6582, 0.9311], ["La", 0.8137, 0.0429, 0.8533], ["La", 0.1722, 0.1477, 0.6968], ["Dy", 0.4316, 0.97, 0.8104], ["O", 0.8703, 0.8041, 0.7423], ["La", 0.4126, 0.5468, 0.7504], ["O", 0.1084, 0.5925, 0.6713], ["Dy", 0.9867, 0.6641, 0.6407], ["O", 0.1738, 0.8347, 0.6198], ["O", 0.9891, 0.4774, 0.9604], ["O", 0.8498, 0.6201, 0.6807], ["O", 0.3249, 0.1601, 0.6182], ["O", 0.2546, 0.0569, 0.7317], ["O", 0.717, 0.8861, 0.6121], ["O", 0.7064, 0.9608, 0.726], ["O", 0.4345, 0.4651, 0.9608], ["O", 0.1734, 0.8353, 0.9623], ["O", 0.9176, 0.4595, 0.9012], ["Dy", 0.6317, 0.6808, 0.6306], ["O", 0.3654, 0.1536, 0.9604], ["O", 0.8249, 0.0058, 0.9006], ["O", 0.5179, 0.197, 0.823], ["O", 0.0706, 0.8706, 0.8628], ["O", 0.876, 0.6827, 0.9653], ["O", 0.5488, 0.7085, 0.9104], ["O", 0.0499, 0.1144, 0.8622], ["O", 0.2574, 0.4042, 0.9081], ["O", 0.3788, 0.3347, 0.7678], ["O", 0.8597, 0.1903, 0.616], ["La", 0.5032, 0.3911, 0.811], ["O", 0.6422, 0.969, 0.8165], ["Dy", 0.3375, 0.6144, 0.9252], ["La", 0.4517, 0.882, 0.7326], ["O", 0.4067, 0.2308, 0.6751], ["O", 0.209, 0.3644, 0.6719], ["O", 0.7269, 0.5039, 0.8487], ["O", 0.2134, 0.4872, 0.7768], ["La", 0.5412, 0.2085, 0.8725], ["Dy", 0.8871, 0.4449, 0.8572], ["Dy", 0.7001, 0.0253, 0.641], ["O", 0.2461, 0.7459, 0.9074], ["O", 0.348, 0.863, 0.6862], ["O", 0.5699, 0.4173, 0.9075], ["O", 0.6095, 0.515, 0.7261], ["O", 0.5181, 0.4752, 0.6123], ["Dy", 0.3319, 0.9705, 0.934], ["O", 0.5576, 0.067, 0.9196], ["La", 0.9058, 0.747, 0.826], ["O", 0.0437, 0.6383, 0.8392], ["La", 0.3499, 0.6575, 0.6675], ["La", 0.1112, 0.7596, 0.7018], ["La", 0.7729, 0.2944, 0.9345], ["O", 0.7295, 0.7941, 0.8478], ["O", 0.3313, 0.7379, 0.8262], ["O", 0.867, 0.1765, 0.6722], ["O", 0.6559, 0.6381, 0.7919]]}, "structure_after_r2scan": {"lattice_angstrom": [[9.567, 5.524, 0.0], [-9.567, 5.524, 0.0], [0.0, 0.0, 48.521]], "sites_fractional": [["Ga", 0.9988, 0.4998, 0.5797], ["Ga", 0.1685, 0.8319, 0.5816], ["Ga", 0.0001, 0.0012, 0.5719], ["Ga", 0.1647, 0.3368, 0.5792], ["Ga", 0.3428, 0.6657, 0.5829], ["Ga", 0.3289, 0.1633, 0.5808], ["Ga", 0.4955, 0.4944, 0.5765], ["Ga", 0.6694, 0.8436, 0.5765], ["Ga", 0.4956, 0.0008, 0.5828], ["Ga", 0.6659, 0.3336, 0.5719], ["Ga", 0.8258, 0.668, 0.5787], ["Ga", 0.8385, 0.1727, 0.579], ["N", 0.1711, 0.6664, 0.5676], ["N", 0.3313, 0.999, 0.5667], ["N", 0.1673, 0.1693, 0.5651], ["N", 0.3318, 0.4997, 0.5648], ["N", 0.4983, 0.8384, 0.5661], ["N", 0.4955, 0.3262, 0.5642], ["N", 0.6622, 0.6692, 0.5646], ["N", 0.8376, 0.0077, 0.5633], ["N", 0.665, 0.1646, 0.5661], ["N", 0.8322, 0.5036, 0.5649], ["N", 1.0, 0.8321, 0.5658], ["N", 0.0001, 0.3374, 0.5646], ["Ga", 0.1687, 0.6668, 0.5267], ["Ga", 0.3335, 0.9996, 0.5263], ["Ga", 0.1687, 0.1692, 0.5247], ["Ga", 0.3325, 0.5011, 0.5252], ["Ga", 0.4978, 0.8335, 0.526], ["Ga", 0.4978, 0.332, 0.5241], ["Ga", 0.666, 0.6671, 0.5248], ["Ga", 0.8329, 0.0012, 0.5237], ["Ga", 0.6656, 0.1636, 0.5251], ["Ga", 0.8351, 0.5017, 0.5244], ["Ga", 0.0009, 0.8318, 0.5248], ["Ga", 0.0004, 0.3342, 0.5251], ["N", 0.0, 0.5, 0.5115], ["N", 0.1667, 0.8333, 0.5115], ["N", 0.0, 0.0, 0.5115], ["N", 0.1667, 0.3333, 0.5115], ["N", 0.3333, 0.6667, 0.5115], ["N", 0.3333, 0.1667, 0.5115], ["N", 0.5, 0.5, 0.5115], ["N", 0.6667, 0.8333, 0.5115], ["N", 0.5, 0.0, 0.5115], ["N", 0.6667, 0.3333, 0.5115], ["N", 0.8333, 0.6667, 0.5115], ["N", 0.8333, 0.1667, 0.5115], ["Ga", 0.0, 0.5, 0.4712], ["Ga", 0.1667, 0.8333, 0.4712], ["Ga", 0.0, 0.0, 0.4712], ["Ga", 0.1667, 0.3333, 0.4712], ["Ga", 0.3333, 0.6667, 0.4712], ["Ga", 0.3333, 0.1667, 0.4712], ["Ga", 0.5, 0.5, 0.4712], ["Ga", 0.6667, 0.8333, 0.4712], ["Ga", 0.5, 0.0, 0.4712], ["Ga", 0.6667, 0.3333, 0.4712], ["Ga", 0.8333, 0.6667, 0.4712], ["Ga", 0.8333, 0.1667, 0.4712], ["N", 0.1667, 0.6667, 0.458], ["N", 0.3333, 1.0, 0.458], ["N", 0.1667, 0.1667, 0.458], ["N", 0.3333, 0.5, 0.458], ["N", 0.5, 0.8333, 0.458], ["N", 0.5, 0.3333, 0.458], ["N", 0.6667, 0.6667, 0.458], ["N", 0.8333, 1.0, 0.458], ["N", 0.6667, 0.1667, 0.458], ["N", 0.8333, 0.5, 0.458], ["N", 0.0, 0.8333, 0.458], ["N", 1.0, 0.3333, 0.458], ["Ga", 0.1667, 0.6667, 0.4177], ["Ga", 0.3333, 1.0, 0.4177], ["Ga", 0.1667, 0.1667, 0.4177], ["Ga", 0.3333, 0.5, 0.4177], ["Ga", 0.5, 0.8333, 0.4177], ["Ga", 0.5, 0.3333, 0.4177], ["Ga", 0.6667, 0.6667, 0.4177], ["Ga", 0.8333, 1.0, 0.4177], ["Ga", 0.6667, 0.1667, 0.4177], ["Ga", 0.8333, 0.5, 0.4177], ["Ga", 0.0, 0.8333, 0.4177], ["Ga", 1.0, 0.3333, 0.4177], ["N", 0.0, 0.5, 0.4045], ["N", 0.1667, 0.8333, 0.4045], ["N", 0.0, 0.0, 0.4045], ["N", 0.1667, 0.3333, 0.4045], ["N", 0.3333, 0.6667, 0.4045], ["N", 0.3333, 0.1667, 0.4045], ["N", 0.5, 0.5, 0.4045], ["N", 0.6667, 0.8333, 0.4045], ["N", 0.5, 0.0, 0.4045], ["N", 0.6667, 0.3333, 0.4045], ["N", 0.8333, 0.6667, 0.4045], ["N", 0.8333, 0.1667, 0.4045], ["Ga", 0.0, 0.5, 0.3641], ["Ga", 0.1667, 0.8333, 0.3641], ["Ga", 0.0, 0.0, 0.3641], ["Ga", 0.1667, 0.3333, 0.3641], ["Ga", 0.3333, 0.6667, 0.3641], ["Ga", 0.3333, 0.1667, 0.3641], ["Ga", 0.5, 0.5, 0.3641], ["Ga", 0.6667, 0.8333, 0.3641], ["Ga", 0.5, 0.0, 0.3641], ["Ga", 0.6667, 0.3333, 0.3641], ["Ga", 0.8333, 0.6667, 0.3641], ["Ga", 0.8333, 0.1667, 0.3641], ["N", 0.1667, 0.6667, 0.351], ["N", 0.3333, 1.0, 0.351], ["N", 0.1667, 0.1667, 0.351], ["N", 0.3333, 0.5, 0.351], ["N", 0.5, 0.8333, 0.351], ["N", 0.5, 0.3333, 0.351], ["N", 0.6667, 0.6667, 0.351], ["N", 0.8333, 1.0, 0.351], ["N", 0.6667, 0.1667, 0.351], ["N", 0.8333, 0.5, 0.351], ["N", 0.0, 0.8333, 0.351], ["N", 1.0, 0.3333, 0.351], ["H", 0.3333, 1.0, 0.3299], ["H", 0.1667, 0.1667, 0.3299], ["H", 0.3333, 0.5, 0.3299], ["H", 0.5, 0.8333, 0.3299], ["H", 0.6667, 0.6667, 0.3299], ["H", 0.6667, 0.1667, 0.3299], ["H", 0.8333, 0.5, 0.3299], ["H", 0.0, 0.8333, 0.3299], ["H", 1.0, 0.3333, 0.3299], ["Ga", 0.0063, 0.5006, 0.9965], ["Ga", 0.1625, 0.8281, 0.9992], ["Ga", 0.9997, 0.9983, 0.0063], ["Ga", 0.1679, 0.3376, 0.0042], ["Ga", 0.3377, 0.6809, 0.9978], ["Ga", 0.3398, 0.166, 0.996], ["Ga", 0.4782, 0.4871, 0.9992], ["Ga", 0.6667, 0.8255, 0.9987], ["Ga", 0.5026, 0.0011, 0.0058], ["Ga", 0.6716, 0.3409, 0.9968], ["Ga", 0.8315, 0.6633, 0.0009], ["Ga", 0.8223, 0.1565, 0.9972], ["N", 0.1676, 0.6663, 0.0131], ["N", 0.3318, 0.9978, 0.0126], ["N", 0.1706, 0.1685, 0.0115], ["N", 0.3272, 0.5078, 0.014], ["N", 0.5072, 0.8369, 0.0141], ["N", 0.499, 0.3311, 0.012], ["N", 0.6566, 0.6543, 0.0129], ["N", 0.8317, 0.9965, 0.013], ["N", 0.6666, 0.1719, 0.0131], ["N", 0.8402, 0.4994, 0.0128], ["N", 0.9995, 0.8331, 0.0143], ["N", 0.9934, 0.325, 0.0113], ["Ga", 0.1666, 0.6658, 0.0527], ["Ga", 0.3318, 0.9996, 0.0533], ["Ga", 0.1692, 0.1677, 0.0539], ["Ga", 0.3345, 0.5031, 0.054], ["Ga", 0.5006, 0.8322, 0.054], ["Ga", 0.5011, 0.3335, 0.0523], ["Ga", 0.665, 0.6643, 0.0528], ["Ga", 0.831, 0.9995, 0.0536], ["Ga", 0.6678, 0.1696, 0.0534], ["Ga", 0.8345, 0.4993, 0.0526], ["Ga", 0.9998, 0.8312, 0.0543], ["Ga", 0.9975, 0.333, 0.0527], ["N", 0.0, 0.5, 0.0667], ["N", 0.1667, 0.8333, 0.0667], ["N", 0.0, 0.0, 0.0667], ["N", 0.1667, 0.3333, 0.0667], ["N", 0.3333, 0.6667, 0.0667], ["N", 0.3333, 0.1667, 0.0667], ["N", 0.5, 0.5, 0.0667], ["N", 0.6667, 0.8333, 0.0667], ["N", 0.5, 0.0, 0.0667], ["N", 0.6667, 0.3333, 0.0667], ["N", 0.8333, 0.6667, 0.0667], ["N", 0.8333, 0.1667, 0.0667], ["Ga", 0.0, 0.5, 0.1071], ["Ga", 0.1667, 0.8333, 0.1071], ["Ga", 0.0, 0.0, 0.1071], ["Ga", 0.1667, 0.3333, 0.1071], ["Ga", 0.3333, 0.6667, 0.1071], ["Ga", 0.3333, 0.1667, 0.1071], ["Ga", 0.5, 0.5, 0.1071], ["Ga", 0.6667, 0.8333, 0.1071], ["Ga", 0.5, 0.0, 0.1071], ["Ga", 0.6667, 0.3333, 0.1071], ["Ga", 0.8333, 0.6667, 0.1071], ["Ga", 0.8333, 0.1667, 0.1071], ["N", 0.1667, 0.6667, 0.1202], ["N", 0.3333, 1.0, 0.1202], ["N", 0.1667, 0.1667, 0.1202], ["N", 0.3333, 0.5, 0.1202], ["N", 0.5, 0.8333, 0.1202], ["N", 0.5, 0.3333, 0.1202], ["N", 0.6667, 0.6667, 0.1202], ["N", 0.8333, 1.0, 0.1202], ["N", 0.6667, 0.1667, 0.1202], ["N", 0.8333, 0.5, 0.1202], ["N", 0.0, 0.8333, 0.1202], ["N", 1.0, 0.3333, 0.1202], ["Ga", 0.1667, 0.6667, 0.1606], ["Ga", 0.3333, 1.0, 0.1606], ["Ga", 0.1667, 0.1667, 0.1606], ["Ga", 0.3333, 0.5, 0.1606], ["Ga", 0.5, 0.8333, 0.1606], ["Ga", 0.5, 0.3333, 0.1606], ["Ga", 0.6667, 0.6667, 0.1606], ["Ga", 0.8333, 1.0, 0.1606], ["Ga", 0.6667, 0.1667, 0.1606], ["Ga", 0.8333, 0.5, 0.1606], ["Ga", 0.0, 0.8333, 0.1606], ["Ga", 1.0, 0.3333, 0.1606], ["N", 0.0, 0.5, 0.1738], ["N", 0.1667, 0.8333, 0.1738], ["N", 0.0, 0.0, 0.1738], ["N", 0.1667, 0.3333, 0.1738], ["N", 0.3333, 0.6667, 0.1738], ["N", 0.3333, 0.1667, 0.1738], ["N", 0.5, 0.5, 0.1738], ["N", 0.6667, 0.8333, 0.1738], ["N", 0.5, 0.0, 0.1738], ["N", 0.6667, 0.3333, 0.1738], ["N", 0.8333, 0.6667, 0.1738], ["N", 0.8333, 0.1667, 0.1738], ["Ga", 0.0, 0.5, 0.2141], ["Ga", 0.1667, 0.8333, 0.2141], ["Ga", 0.0, 0.0, 0.2141], ["Ga", 0.1667, 0.3333, 0.2141], ["Ga", 0.3333, 0.6667, 0.2141], ["Ga", 0.3333, 0.1667, 0.2141], ["Ga", 0.5, 0.5, 0.2141], ["Ga", 0.6667, 0.8333, 0.2141], ["Ga", 0.5, 0.0, 0.2141], ["Ga", 0.6667, 0.3333, 0.2141], ["Ga", 0.8333, 0.6667, 0.2141], ["Ga", 0.8333, 0.1667, 0.2141], ["N", 0.1667, 0.6667, 0.2273], ["N", 0.3333, 1.0, 0.2273], ["N", 0.1667, 0.1667, 0.2273], ["N", 0.3333, 0.5, 0.2273], ["N", 0.5, 0.8333, 0.2273], ["N", 0.5, 0.3333, 0.2273], ["N", 0.6667, 0.6667, 0.2273], ["N", 0.8333, 1.0, 0.2273], ["N", 0.6667, 0.1667, 0.2273], ["N", 0.8333, 0.5, 0.2273], ["N", 0.0, 0.8333, 0.2273], ["N", 1.0, 0.3333, 0.2273], ["H", 0.3333, 1.0, 0.2483], ["H", 0.1667, 0.1667, 0.2483], ["H", 0.3333, 0.5, 0.2483], ["H", 0.5, 0.8333, 0.2483], ["H", 0.6667, 0.6667, 0.2483], ["H", 0.6667, 0.1667, 0.2483], ["H", 0.8333, 0.5, 0.2483], ["H", 0.0, 0.8333, 0.2483], ["H", 1.0, 0.3333, 0.2483], ["O", 0.9073, 0.9474, 0.7998], ["O", 0.7594, 0.1069, 0.9623], ["Dy", 0.4697, 0.7175, 0.8198], ["Dy", 0.3332, 0.3427, 0.6423], ["O", 0.9042, 0.6455, 0.7859], ["Dy", 0.1618, 0.7688, 0.8644], ["O", 0.9111, 0.3719, 0.8201], ["La", 0.6826, 0.2234, 0.7992], ["O", 0.1455, 0.0304, 0.9167], ["O", 0.605, 0.3613, 0.7793], ["O", 0.1529, 0.9133, 0.8088], ["La", 0.7984, 0.1825, 0.7183], ["O", 0.0085, 0.1759, 0.7322], ["O", 0.9689, 0.4905, 0.6167], ["O", 0.6338, 0.2678, 0.7151], ["O", 0.693, 0.2029, 0.8638], ["O", 0.1597, 0.3383, 0.6163], ["O", 0.4965, 0.0156, 0.6211], ["O", 0.6651, 0.7995, 0.9624], ["Dy", 0.151, 0.0548, 0.8429], ["O", 0.3737, 0.7427, 0.9623], ["O", 0.6935, 0.3643, 0.9596], ["O", 0.0929, 0.9187, 0.6716], ["O", 0.4463, 0.759, 0.774], ["O", 0.2866, 0.2339, 0.8731], ["Dy", 0.0039, 0.3416, 0.6452], ["O", 0.3086, 0.982, 0.8595], ["Dy", 0.7073, 0.5743, 0.7628], ["Dy", 0.0607, 0.5843, 0.8011], ["La", 0.6261, 0.58, 0.9416], ["O", 0.4028, 0.6727, 0.7134], ["O", 0.8027, 0.1538, 0.7714], ["O", 0.1846, 0.2461, 0.8209], ["Dy", 0.5702, 0.5899, 0.8768], ["O", 0.5086, 0.5334, 0.6682], ["O", 0.1523, 0.7559, 0.7453], ["O", 0.3931, 0.6625, 0.6191], ["Dy", 0.3006, 0.0035, 0.6491], ["La", 0.4352, 0.2215, 0.7435], ["O", 0.3929, 0.5245, 0.8461], ["O", 0.4533, 0.0495, 0.7701], ["La", 0.6427, 0.7393, 0.7039], ["La", 0.71, 0.9093, 0.7721], ["O", 0.603, 0.8204, 0.6649], ["Dy", 0.608, 0.4185, 0.688], ["Dy", 0.5862, 0.8846, 0.9322], ["O", 0.8091, 0.6691, 0.6159], ["O", 0.7747, 0.7005, 0.9048], ["Dy", 0.2966, 0.2701, 0.9238], ["La", 0.0533, 0.2339, 0.7798], ["Dy", 0.933, 0.9324, 0.8987], ["La", 0.1656, 0.3469, 0.862], ["La", 0.0521, 0.8881, 0.7652], ["La", 0.966, 0.6266, 0.9328], ["La", 0.7494, 0.0256, 0.8557], ["La", 0.1245, 0.1325, 0.6961], ["Dy", 0.3692, 0.9569, 0.8115], ["O", 0.8091, 0.7896, 0.7441], ["La", 0.3518, 0.5384, 0.7528], ["O", 0.08, 0.5755, 0.6695], ["Dy", 0.967, 0.6569, 0.64], ["O", 0.1582, 0.827, 0.6194], ["O", 0.0448, 0.5009, 0.9596], ["O", 0.818, 0.6008, 0.6789], ["O", 0.307, 0.1557, 0.6179], ["O", 0.204, 0.0427, 0.7316], ["O", 0.7053, 0.8788, 0.6128], ["O", 0.6488, 0.9449, 0.7272], ["O", 0.3976, 0.4427, 0.9638], ["O", 0.1422, 0.8177, 0.9627], ["O", 0.8818, 0.4419, 0.9012], ["Dy", 0.6168, 0.6728, 0.6324], ["O", 0.3346, 0.1444, 0.9593], ["O", 0.756, 0.9857, 0.9031], ["O", 0.4602, 0.1816, 0.8246], ["O", 0.0097, 0.8554, 0.865], ["O", 0.8403, 0.6701, 0.9643], ["O", 0.4789, 0.6734, 0.9122], ["O", 0.9851, 0.0946, 0.8646], ["O", 0.1939, 0.3838, 0.9111], ["O", 0.3166, 0.3236, 0.7683], ["O", 0.8452, 0.1821, 0.616], ["La", 0.4393, 0.3752, 0.8123], ["O", 0.5804, 0.9581, 0.8185], ["Dy", 0.2642, 0.5889, 0.9295], ["La", 0.3993, 0.8747, 0.7336], ["O", 0.3724, 0.2165, 0.6752], ["O", 0.1719, 0.3379, 0.6716], ["O", 0.6579, 0.4806, 0.8499], ["O", 0.1486, 0.4721, 0.7778], ["La", 0.4817, 0.1973, 0.8734], ["Dy", 0.826, 0.4311, 0.8581], ["Dy", 0.6802, 0.0179, 0.641], ["O", 0.1942, 0.7287, 0.9086], ["O", 0.3127, 0.8559, 0.6845], ["O", 0.5088, 0.3971, 0.9075], ["O", 0.5646, 0.4986, 0.7263], ["O", 0.5018, 0.4692, 0.6129], ["Dy", 0.2822, 0.9574, 0.9331], ["O", 0.5073, 0.0407, 0.9214], ["La", 0.8477, 0.7376, 0.8274], ["O", 0.9823, 0.6261, 0.8408], ["La", 0.3239, 0.6588, 0.6662], ["La", 0.0684, 0.742, 0.7002], ["La", 0.7388, 0.2383, 0.9277], ["O", 0.6623, 0.7766, 0.8485], ["O", 0.2681, 0.7253, 0.8276], ["O", 0.8356, 0.1704, 0.6723], ["O", 0.5865, 0.623, 0.7921]]}, "definitions": "The barrier for holes is the channel's valence edge less the insulator's, and that for electrons is the insulator's conduction edge less the channel's. By our own rule, the glass's valence edge passes over one filled level for every 20 anions, which in oxides usually puts it 0.2 to 0.7 eV under the highest, and with nitrogen can put it further. Its conduction edge passes over up to as many empty levels that are spread over fewer than ten atoms.", "run_times": ["r²SCAN and HSE06 on the channel's crystal in our DFT code (4 atoms): 11 s on 16 vCPUs (Intel Xeon).", "melt, quench and vibrations of the glass with PET-MAD, 6 runs (95 atoms): 1,650 to 1,878 s each on 4 vCPUs (AMD EPYC).", "r²SCAN relaxation of the glass in our DFT code, 6 runs (95 atoms): 185 to 616 s each on 16 vCPUs (AMD EPYC, Intel Xeon).", "levels of the glass in our DFT code, once with HSE06 and twice with dielectric-dependent PBE0, 6 runs (95 atoms): 263 to 731 s each on 16 vCPUs (AMD EPYC, Intel Xeon).", "melt and quench of the insulator on the channel with PET-MAD, 10 runs (277 atoms): 744 to 3,292 s each on 16 vCPUs (AMD EPYC, Intel Xeon).", "r²SCAN relaxation of the stack in our DFT code, 10 runs (367 atoms): 502 to 929 s each on 16 vCPUs (AMD EPYC, Intel Xeon)."]}